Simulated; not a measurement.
{"series": "CH3NHCCH2* → CH2CNHCH2* + H*, on the clean faces of conductors", "what_changes": "the face", "about": "These values are gathered from the members' own records, and the series may have further members that aren't given here. A pair of members is compared in the methods that have both. The methods disagree on it if two put it in opposite orders, each by more than any stated margin, and it's otherwise too close to tell if one is within that margin. Signs are counted likewise. A percentage is null where the mean size is within the margin. Agreement between methods doesn't show that they're right.", "quantities": [{"quantity": "the reaction's energy, in eV", "methods_and_checks": ["Plane-wave PAW DFT. rev-vdW-DF2 made the structures and vibrations, from starts that learned potentials proposed, and r²SCAN+rVV10, optB88-vdW and RPBE are single points on those structures. optB88-vdW is close kin to rev-vdW-DF2, so their agreement shows little, and RPBE has no dispersion, so it binds large fragments too weakly. A star marks what is adsorbed. Each fragment is alone in its cell on a clean face, where a film that grows is crowded and rough. Energies are electronic, with no zero-point energy unless they say so. Against 9 binding energies of H, O and small molecules on Ru, Rh and Ir, derived from measurements, the mean absolute error was 0.33 eV (29% of the mean size) in rev-vdW-DF2, 0.49 (43%) in r²SCAN+rVV10, 0.33 (29%) in optB88-vdW and 0.29 (25%) in RPBE. In rev-vdW-DF2, all of them were too strong. RPBE's error is mostly that of NH₃ and two alkanes, which it binds too weakly or not at all. In rev-vdW-DF2, 7 differences between them of over 0.2 eV (0.61 on average) were 25% off, and 100% had the right sign. So rev-vdW-DF2 missed our pass mark (0.2 eV and 25%, with differences under 50% off and 85% right in sign). Trends between faces are barely tested. No measured case had a halogen, a precursor or a large ligand, or was on Mo or a compound."], "members": [{"member": "Co(0001)", "rev-vdW-DF2": 0.01, "r²SCAN+rVV10": 0.04, "optB88-vdW": 0.12, "RPBE": 0.31}, {"member": "CoSi(100)", "rev-vdW-DF2": 0.38, "r²SCAN+rVV10": 0.33, "optB88-vdW": 0.42, "RPBE": 0.49}, {"member": "Ni(111)", "rev-vdW-DF2": 0.03, "r²SCAN+rVV10": 0.08, "optB88-vdW": 0.11, "RPBE": 0.28}, {"member": "Rh(111)", "rev-vdW-DF2": -0.16, "r²SCAN+rVV10": -0.25, "optB88-vdW": -0.08, "RPBE": 0.03}, {"member": "Ru(0001)", "rev-vdW-DF2": -0.2, "r²SCAN+rVV10": -0.25, "optB88-vdW": -0.12, "RPBE": -0.01}], "agreement": {"margin": 0.05, "all methods but RPBE": {"on_each_member's_sign": {"agree": 3, "disagree": 0, "too_close_to_tell": 2}, "on_each_pair's_order": {"agree": 8, "disagree": 0, "too_close_to_tell": 2}}, "all methods": {"on_each_member's_sign": {"agree": 1, "disagree": 0, "too_close_to_tell": 4}, "on_each_pair's_order": {"agree": 8, "disagree": 0, "too_close_to_tell": 2}}, "r²SCAN+rVV10 against rev-vdW-DF2": {"on_each_member's_sign": {"agree": 3, "disagree": 0, "too_close_to_tell": 2}, "on_each_pair's_order": {"agree": 8, "disagree": 0, "too_close_to_tell": 2}, "mean_difference": -0.022, "mean_absolute_difference_as_percent_of_the_mean_size": 34.6, "mean_absolute_difference_in_changes_between_members_as_percent_of_their_mean_size": 26.7}, "optB88-vdW against rev-vdW-DF2": {"on_each_member's_sign": {"agree": 3, "disagree": 0, "too_close_to_tell": 2}, "on_each_pair's_order": {"agree": 8, "disagree": 0, "too_close_to_tell": 2}, "mean_difference": 0.078, "mean_absolute_difference_as_percent_of_the_mean_size": 50.0, "mean_absolute_difference_in_changes_between_members_as_percent_of_their_mean_size": 10.4}, "RPBE against rev-vdW-DF2": {"on_each_member's_sign": {"agree": 1, "disagree": 0, "too_close_to_tell": 4}, "on_each_pair's_order": {"agree": 8, "disagree": 0, "too_close_to_tell": 2}, "mean_difference": 0.208, "mean_absolute_difference_as_percent_of_the_mean_size": 133.3, "mean_absolute_difference_in_changes_between_members_as_percent_of_their_mean_size": 32.6}}}, {"quantity": "the barrier, as the rise from the reactants to the highest of them, the top and the products, in eV", "methods_and_checks": ["Plane-wave PAW DFT. rev-vdW-DF2 made the structures and vibrations, from starts that learned potentials proposed, and r²SCAN+rVV10, optB88-vdW and RPBE are single points on those structures. optB88-vdW is close kin to rev-vdW-DF2, so their agreement shows little, and RPBE has no dispersion, so it binds large fragments too weakly. A star marks what is adsorbed. Each fragment is alone in its cell on a clean face, where a film that grows is crowded and rough. Energies are electronic, with no zero-point energy unless they say so. Against 15 barriers of small molecules on Ru, Rh, Ir and NiAl, derived from measurements (three are those of functionals that match molecular beams, one of them RPBE), the mean absolute error was 0.41 eV (46% of the mean size) in rev-vdW-DF2, 0.50 (55%) in r²SCAN+rVV10, 0.35 (39%) in optB88-vdW and 0.16 (18%) in RPBE. On average rev-vdW-DF2 put the 7 from the gas 0.56 eV (77%) too low, the 5 splittings on the surface 0.29 eV (31%) too low and the 3 recombinations 0.28 eV (22%) too high. In rev-vdW-DF2, 29 differences between them of over 0.2 eV (0.87 on average) were 58% off, and 86% had the right sign. So rev-vdW-DF2 missed our pass mark (0.2 eV and 25%, with differences under 50% off and 85% right in sign). RPBE met it. Trends between faces are barely tested. No measured case had a halogen, a precursor or a large ligand, or was on Mo or a silicide."], "members": [{"member": "Co(0001)", "rev-vdW-DF2": 0.88, "r²SCAN+rVV10": 1.04, "optB88-vdW": 0.95, "RPBE": 1.08}, {"member": "CoSi(100)", "rev-vdW-DF2": 0.94, "r²SCAN+rVV10": 0.93, "optB88-vdW": 1.04, "RPBE": 1.09}, {"member": "Ni(111)", "rev-vdW-DF2": 0.84, "r²SCAN+rVV10": 0.86, "optB88-vdW": 0.95, "RPBE": 1.05}, {"member": "Rh(111)", "rev-vdW-DF2": 0.71, "r²SCAN+rVV10": 0.77, "optB88-vdW": 0.79, "RPBE": 0.79}, {"member": "Ru(0001)", "rev-vdW-DF2": 0.69, "r²SCAN+rVV10": 0.68, "optB88-vdW": 0.8, "RPBE": 0.86}], "agreement": {"margin": 0.05, "all methods but RPBE": {"on_each_member's_sign": {"agree": 5, "disagree": 0}, "on_each_pair's_order": {"agree": 7, "disagree": 1, "too_close_to_tell": 2}}, "all methods": {"on_each_member's_sign": {"agree": 5, "disagree": 0}, "on_each_pair's_order": {"agree": 6, "disagree": 2, "too_close_to_tell": 2}}, "r²SCAN+rVV10 against rev-vdW-DF2": {"on_each_member's_sign": {"agree": 5, "disagree": 0}, "on_each_pair's_order": {"agree": 7, "disagree": 1, "too_close_to_tell": 2}, "mean_difference": 0.044, "mean_absolute_difference_as_percent_of_the_mean_size": 6.4, "mean_absolute_difference_in_changes_between_members_as_percent_of_their_mean_size": 61.2}, "optB88-vdW against rev-vdW-DF2": {"on_each_member's_sign": {"agree": 5, "disagree": 0}, "on_each_pair's_order": {"agree": 8, "disagree": 0, "too_close_to_tell": 2}, "mean_difference": 0.094, "mean_absolute_difference_as_percent_of_the_mean_size": 11.6, "mean_absolute_difference_in_changes_between_members_as_percent_of_their_mean_size": 16.4}, "RPBE against rev-vdW-DF2": {"on_each_member's_sign": {"agree": 5, "disagree": 0}, "on_each_pair's_order": {"agree": 6, "disagree": 0, "too_close_to_tell": 4}, "mean_difference": 0.162, "mean_absolute_difference_as_percent_of_the_mean_size": 20.0, "mean_absolute_difference_in_changes_between_members_as_percent_of_their_mean_size": 46.3}}}]}